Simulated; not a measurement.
{"formula": "TlPbO2Br", "space_group": "P2_1/m", "property": "relaxed structure and formation energy", "method": {"name": "r²SCAN+rVV10", "program": "dft", "known_error": "On layered crystals in our tests, it missed measured formation enthalpies by 0.08 eV per atom and volumes by 1.9% on average. Its competing phases and elements may have used any of our builds. Put on one zero, their energies agreed within 0.13 meV per atom in nine of ten, but about one magnetic run in fifty ended in another state."}, "notes": ["The values with spin–orbit coupling rest on a further run, with no atom moved. All the others leave it out. In our tests on four compounds of Pb, formation energies lay 0.12 eV per atom below measured enthalpies on average without the coupling, and 0.03 below with it.", "The hull is built from a list of measured and predicted phases of these elements, in the same method. Most of those were relaxed by a learned potential and then loosely by DFT, which in a few left the potential's cell as it was.", "Without spin–orbit coupling, which lowers free atoms of Tl, Pb, Bi and Po, the cohesive energy is too high.", "A label such as O1 counts that element's sites, in the structure's order.", "The formation energy is relative to hcp Tl, fcc Pb, solid Br₂ and O₂ molecules.", "Our list of phases has no other structure of this formula, so none was compared.", "The gap in r²SCAN+rVV10 is typically 20 to 30% too narrow, by our tests."], "caution": "Some of these results are doubtful; see the notes after them.", "structure": {"cell": {"a": 6.376, "b": 4.119, "c": 8.141, "beta": 79.85}, "sites": [["Tl", "2e", 0.1312, 0.25, 0.114], ["Pb", "2e", 0.2053, 0.25, 0.5817], ["Br", "2e", 0.5233, 0.25, 0.1816], ["O", "2e", 0.0179, 0.25, 0.8718], ["O", "2e", 0.981, 0.25, 0.3805]], "relaxed_in": "r²SCAN+rVV10", "before_relaxation": {"source": "a calculated one from the Alexandria database", "space_group": "P2_1/m", "cell": {"a": 7.392, "b": 4.288, "c": 8.094, "beta": 92.47}, "sites": [["Tl", "2e", 0.1065, 0.25, 0.1404], ["Pb", "2e", 0.1807, 0.25, 0.6151], ["Br", "2e", 0.4538, 0.25, 0.2287], ["O", "2e", 0.019, 0.25, 0.8733], ["O", "2e", 0.9734, 0.25, 0.38]]}}, "values": {"formation_energy_eV_per_atom": -0.984, "energy_above_hull_meV_per_atom": 41, "cohesive_energy_eV_per_atom": 3.51, "band_gap_eV": 1.39, "gap_is_direct": false, "least_direct_gap_eV": 1.44, "density_g_per_cm3": 8.26, "volume_Å3_per_atom": 21.05, "magnetic_order": "none", "formation_energy_with_spin_orbit_eV_per_atom": -0.913, "band_gap_with_spin_orbit_eV": 1.36, "least_direct_gap_with_spin_orbit_eV": 1.44, "dimensions_of_bonding": 2, "is_polar": false, "nearest_neighbours_Å": {"Tl–O": 2.21, "Pb–O": 2.36, "Tl–Br": 2.65}, "neighbours": {"Tl": "4 O (1 at 2.21, 1 at 2.22 and 2 at 2.26 Å) and 1 Br at 2.65 Å [distorted TlO₄Br square pyramid]", "Pb": "4 O (1 at 2.36, 2 at 2.37 and 1 at 2.45 Å) and 3 Br (2 at 3.48 and 1 at 3.52 Å)", "Br": "1 Tl at 2.65 Å and 3 Pb (2 at 3.48 and 1 at 3.52 Å)", "O1": "3 Tl (1 at 2.22 and 2 at 2.26 Å) and 1 Pb at 2.45 Å", "O2": "1 Tl at 2.21 Å and 3 Pb (1 at 2.36 and 2 at 2.37 Å)"}, "shortest_distances_of_other_pairs_Å": {"Tl–Tl": 3.4, "Tl–Pb": 3.62, "Pb–Pb": 3.75}, "lowest_mixture_of_other_formulas": [{"formula": "TlPb8O4Br9", "space_group": "P4/n", "share_of_atoms": 0.489, "formation_energy_eV_per_atom": -1.188, "structure_is_from": "the Materials Project"}, {"formula": "Tl2O3", "space_group": "Ia-3", "share_of_atoms": 0.444, "formation_energy_eV_per_atom": -0.844, "structure_is_from": "the Materials Project"}, {"formula": "PbO2", "space_group": "Pbcn", "share_of_atoms": 0.067, "formation_energy_eV_per_atom": -1.029, "structure_is_from": "the Materials Project"}], "energy_above_that_mixture_meV_per_atom": 41}, "notes_on_the_results": {"notes": ["DFT reaches this structure both by itself and after a learned potential has taken the relaxation's first steps. No distortion of lower symmetry was looked for, except any that an order of spins or orbitals brings, so the crystal may be unstable against one.", "The crystal's relaxation moved far from the starting structure.", "Through its 1 Br and 4 O, Tl shares edges with 2 Tl and 3 Pb, and corners with 2 Tl (Tl–O–Tl 131°) and 3 Pb. Through its 3 Br and 4 O, Pb shares edges with 3 Tl and 6 Pb, and corners with 3 Tl.", "The strongest bonds, judged by their lengths, form layers, and the shortest contact between those is Pb–Br at 3.48 Å. The longer bonds between the layers would make it count as three-dimensional if all were about 0.1 Å shorter, so calling it layered says little about how firmly the layers hold.", "No moments survive from a start with parallel spins.", "The band gap is indirect, from the zone-boundary point k = (0.5, 0, 0.5) to Γ. The least direct gap lies at Γ. Here k is in the reciprocal axes of the conventional cell."]}, "run_times": {"relaxation_and_ground_state": ["The learned potential PET-MAD, first guess at the structure, which DFT may not use (10 atoms): 11 s on 4 vCPUs (Intel Xeon).", "r²SCAN+rVV10 single point, 3 runs (10 atoms): from 9 s (32 k-points) to 18 s (48 k-points, spin-polarised) on 4 vCPUs (Intel Xeon), summing to 44 s.", "r²SCAN+rVV10 relaxation, 2 runs (10 atoms): 7 s (180 k-points, 2 steps) and 9 s (48 k-points, 9 steps) on 16 vCPUs.", "r²SCAN+rVV10 relaxation, 3 runs (10 atoms): from 11 s (32 k-points, 4 steps) to 25 s (24 k-points, 9 steps) on 4 vCPUs (Intel Xeon), summing to 48 s.", "r²SCAN+rVV10 single point with band energies (10 atoms, 48 k-points, bands at 109 k-points): 6 s on 16 vCPUs (Intel Xeon).", "r²SCAN+rVV10 single point with band energies (10 atoms, 48 k-points, bands at 20 k-points): 9 s on 4 vCPUs (Intel Xeon).", "r²SCAN+rVV10+SOC single point with band energies (10 atoms, 32 k-points, bands at 12 k-points): 5 s on 16 vCPUs (Intel Xeon).", "Together these used 15 vCPU-minutes."]}}